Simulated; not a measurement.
{"formula": "Li6Ge2O7", "space_group": "P2_1/c", "property": "elastic stiffness", "method": {"name": "r²SCAN, from the stresses under strains of about 1% with the atoms relaxed, at 0 K", "program": "dft", "known_error": "In our tests of r²SCAN on semiconductors and insulators without moments, the bulk modulus was typically 6% from the measured one (167 crystals), and the shear modulus 4%, mostly too high (57)."}, "notes": ["The constants are the independent ones, in Voigt's notation, with x along a and y in the plane of a and b.", "The first three moduli are a polycrystal's, as Hill's means of Reuss's and Voigt's bounds, and they give the sound speeds and the Debye temperature. The hydrostatic bulk modulus is a single crystal's, in the limit of zero pressure. The minimum conductivity is Cahill's estimate of what vibrations alone would carry in the same solid fully disordered, at high temperature, and isn't the crystal's.", "An elastically stable crystal can still have unstable vibrations.", "The remaining notes are on the crystal's structure and ground state.", "The gap in r²SCAN is typically 20 to 30% too narrow, by our tests."], "structure": {"cell": {"a": 8.054, "b": 5.271, "c": 15.931, "beta": 117.36}, "sites": [["Li", "4e", 0.0079, 0.1936, 0.4568], ["Li", "4e", 0.1267, 0.6677, 0.257], ["Li", "4e", 0.1764, 0.0138, 0.3788], ["Li", "4e", 0.2604, 0.6471, 0.4844], ["Li", "4e", 0.3451, 0.1292, 0.8842], ["Li", "4e", 0.3987, 0.7121, 0.195], ["Ge", "4e", 0.1568, 0.1712, 0.1696], ["Ge", "4e", 0.44, 0.1488, 0.5871], ["O", "4e", 0.0198, 0.6773, 0.9288], ["O", "4e", 0.1291, 0.2285, 0.7675], ["O", "4e", 0.1609, 0.6564, 0.6605], ["O", "4e", 0.2671, 0.2219, 0.9825], ["O", "4e", 0.3362, 0.7311, 0.3802], ["O", "4e", 0.3826, 0.2115, 0.6845], ["O", "4e", 0.4431, 0.6802, 0.0894]], "relaxed_in": "r²SCAN", "starting_structure": "a calculated one from the Materials Project"}, "values": {"bulk_modulus_GPa": 82.1, "shear_modulus_GPa": 44.2, "young_modulus_GPa": 112, "poisson_ratio": 0.27, "elastically_stable": true, "elastic_constants_GPa": {"C11": 165, "C12": 49.4, "C13": 52.6, "C22": 118, "C23": 56.6, "C33": 146, "C44": 51.1, "C55": 39.0, "C66": 47.8, "C15": -5.1, "C25": -4.7, "C35": 15.4, "C46": 0.2}, "density_g_per_cm3": 3.31, "hydrostatic_bulk_modulus_GPa": 81.5, "bulk_modulus_bounds_GPa": [81.5, 82.8], "shear_modulus_bounds_GPa": [42.8, 45.6], "universal_anisotropy_index": 0.34, "bulk_over_shear_modulus": 1.86, "young_moduli_along_x_y_z_GPa": [135, 88.2, 104], "linear_compressibilities_along_x_y_z_per_TPa": [3.3, 5.34, 3.63], "longitudinal_sound_speed_km_per_s": 6.53, "transverse_sound_speed_km_per_s": 3.66, "mean_sound_speed_km_per_s": 4.07, "debye_temperature_K": 562, "minimum_lattice_thermal_conductivity_W_per_m_K": 1.7}, "ground_state": {"method": "r²SCAN", "program": "dft", "energy_above_hull_meV_per_atom": 6, "magnetic_order": "none"}, "run_times": {"this_property": ["r²SCAN relaxation in a fixed cell for the elastic constants, 9 runs (60 atoms, 36 k-points): from 19 s to 62 s (both of those: 5 steps) on 16 vCPUs, summing to 6.7 min."]}}